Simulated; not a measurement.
{"formula": "LiF", "space_group": "Fm-3m", "property": "the bulk modulus, at the volume where the RPA's energy is least", "method": {"name": "the RPA on the bulk modulus, starting from the crystal as relaxed in r²SCAN", "program": "VASP 6.6.1; our DFT code", "by_quantity": ["bulk modulus: RPA"], "in_general": "Exact exchange plus correlation in the random-phase approximation (RPA), on r²SCAN's orbitals, at five volumes, without vibrations. The ground state's own method gives the curve's shape. Against measurements listed by Goldzak et al. (2022) and Levämäki et al. (2014), it missed on average by 2% for seven simple insulators, 4% for ten nonmagnetic transition metals and 7% for five soft metals. r²SCAN missed by 3, 8 and 6%. VASP gives the exchange and correlation energies, or our DFT code for a soft metal, and in a check the other repeats them. Our own scripts choose the cells, combine and extrapolate the runs, and fit the curve.", "caveats": ["The error is judged from the energies' scatter and their changes with the settings, and from the error of the volume, on which a modulus depends steeply. It leaves out the RPA's own error."]}, "notes": ["VASP calculated the energy by the RPA, with exact exchange, on r²SCAN's orbitals, at 6.50, 7.18, 7.94, 8.77 and 9.70 Å³ per atom.", "The error is judged from the energies' scatter and their changes with the settings, and from the error of the volume, on which a modulus depends steeply. It leaves out the RPA's own error. The calculations went as far as 125 k-points."], "structure": {"cell": {"a": 3.99}, "sites": [["Li", "4a", 0, 0, 0], ["F", "4b", 0.5, 0.5, 0.5]], "relaxed_in": "r²SCAN", "starting_structure": "a measured one from the Crystallography Open Database"}, "values": {"bulk_modulus_by_the_RPA_in_GPa": 78}, "notes_on_the_results": {"notes": ["Bulk modulus by the RPA: 78 ± 6 GPa, at zero pressure and without vibrations. That is at 7.94 Å³ per atom, where its energy is least.", "From the same cells r²SCAN gives 77 GPa, at its own 7.94 Å³ per atom. The two methods' own moduli differ by no more than the error, so this doesn't settle which is the larger.", "At those volumes the RPA's energy lies 89, 19, 0, 18 and 66 meV per atom above the lowest of them, and r²SCAN's figures are 90, 21, 0, 18 and 66.", "r²SCAN's curve is scaled and tilted to fit the RPA's energies, which scatter about it by 1.0 meV per atom. The symmetry is kept, so nothing here tests whether the crystal is stable."], "on_the_method": {"uncertainty_of_the_calculation": {"bulk modulus": "5.3 GPa"}}}, "run_times": {"this_calculation": ["Our DFT code, r²SCAN relaxation in a fixed cell, 5 runs (2 atoms, 13×13×13 k-mesh, 1 step): 1 to 9 s each on 4 vCPUs (Intel Xeon), summing to 22 s."]}}